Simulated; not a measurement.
{"formula": "ScZrRuAl", "space_group": "P4mm", "property": "Bader charges", "method": {"name": "r²SCAN, with Bader's analysis of the density", "program": "our DFT code", "known_error": "In our tests on over 100 crystals, our DFT code's and VASP's mean charges of an element differed by 0.01 e in the median, and by about 0.3 e at most, in perchlorates, where our DFT code's match a calculation with all the electrons."}, "notes": ["A Bader charge is not an oxidation state: in a salt it's usually smaller, and in an alloy it also counts how the atoms share the space.", "Our own script averages the atoms' charges, and gives any maximum of the density on a bond between two like atoms of a non-metal or metalloid to those atoms.", "Electrons between the atoms, as in an electride, count as an atom's unless the density has a maximum there."], "structure": {"cell": {"a": 3.275, "c": 6.723}, "sites": [["Sc", "1a", 0, 0, 0], ["Zr", "1a", 0, 0, 0.4652], ["Ru", "1b", 0.5, 0.5, 0.229], ["Al", "1b", 0.5, 0.5, 0.7334]], "relaxed_in": "r²SCAN", "starting_structure": "a calculated one from the Alexandria database"}, "values": {"mean_charges_e": {"Sc": 1.46, "Zr": 1.26, "Ru": -1.78, "Al": -0.94}, "mean_basin_volumes_Å3": {"Sc": 11.0, "Zr": 15.0, "Ru": 23.8, "Al": 22.4}}, "ground_state": {"method": "r²SCAN", "program": "our DFT code", "energy_above_hull_meV_per_atom": 28, "magnetic_order": "none"}, "run_times": {"this_property": ["Our DFT code, r²SCAN single point with Bader charges (4 atoms, 2,744 k-points): 18 s on 4 vCPUs (AMD EPYC)."]}}